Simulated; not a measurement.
{"conductor": "W (bcc)", "boundary": "Σ9 (111)/(-1-15)[1-10] asymmetric tilt boundary", "disorientation_deg": 38.9, "series": ["The resistance of grain boundaries in W (bcc): the misorientation of the (114) twin, on other planes through [1-10]", "The resistance of the Σ9 (111)/(-1-15)[1-10] asymmetric tilt boundary in cubic conductors"], "method": "Landauer transmission at zero bias between two semi-infinite perfect crystals, from plane-wave PAW DFT in our DFT code, in r²SCAN, PBEsol, LAK (the meta-GGA of Lebeda, Aschebrock and Kümmel) and PBEsol+SOC (with spin–orbit coupling), all on one structure. The junction's potential comes from a slab of 160 atoms, with about 15 Å or more of each crystal, k-points that span 38 Å or more, a Gaussian smearing of 0.1 eV and no search for lower electronic states. Each crystal's potential comes from a bulk run of its own. The plane waves fade out smoothly around 330 eV in r²SCAN, 330 eV in PBEsol, 570 eV in LAK and 330 eV in PBEsol+SOC. The conductance per area, G, is averaged over the electrons' energies at 300 K, with the atoms at rest, and is summed over 400 inequivalent k-points in r²SCAN, which the program refined. With G₁ and G₂ the perfect crystals' ballistic conductances, the specific resistance is 1/G − (1/G₁ + 1/G₂)/2, a formula that takes the arriving electrons' directions to be randomised. 1 fΩ m² is 10⁻¹⁵ Ω m². In r²SCAN, PBEsol, LAK and PBEsol+SOC we left out the program's second self-consistent run, at 300 K and on refined k-points.", "structure_found_by": "The clean boundary is flat, ordered and at 0 K. 2,971 trials on interatomic potentials, ranked by the learned potential PET-MAD, proposed its forms. r²SCAN relaxed the best in a periodic bicrystal, whose boundaries are about 13 Å apart, and this is the lowest that ended soundly, or the simplest that ties with it. It was then set between two perfect crystals at r²SCAN's lattice, which were held at the offset of that bicrystal's grains, and r²SCAN relaxed the 20 Å between them again, in a slab with about 7 Å or more of each.", "tests": "On 15 ordered grain boundaries in 11 conductors, 25 Å of each crystal in the slab changed the resistance by at most 0.5%. Relaxing a region about 10 Å thicker around each of those boundaries changed its resistance by at most 2%. As a second code, SIESTA with TBtrans repeated 200 of our smaller ordered boundaries in PBEsol, on the same structures and by the same formula. Of those, 95 had a guest, and 183 were drawn at random. It gave no result on 2 more. Our DFT code's whole resistance differed from SIESTA's by a median 1.3%, and by at most 20%.", "lab_check": "This method missed its lab check. As a share of what measured polycrystals show for each boundary crossed, which is itself uncertain by up to twofold, the median resistance of clean coincidence boundaries was about 90% in Al, 20% in Cu and 20% in Ni. Against less certain measurements it was about 50% in Au and 80% in Mo. Aluminium's coherent twin resisted 9 times as much as in its one measurement, in each of two programs. Earlier studies by this method missed too, as real boundaries in bulk metals resisted more than the calculated ones.", "results": {"r²SCAN": {"specific_resistance_fOhm_m2": 1.76, "conductance_per_fOhm_m2": 0.342, "perfect_crystal's_ballistic_conductance_per_fOhm_m2": {"lower grain": 0.843, "upper grain": 0.876}, "percent_of_channels_reflected": {"lower grain": 59.4, "upper grain": 61.0}, "percent_that_must_reflect_for_want_of_a_channel_at_the_same_wavevector_of_this_cell": {"lower grain": 8.0, "upper grain": 11.0}, "program's_estimate_of_the_k_sum's_error_in_the_conductance_percent": 0.8}, "PBEsol": {"specific_resistance_fOhm_m2": 1.65, "conductance_per_fOhm_m2": 0.3694, "perfect_crystal's_ballistic_conductance_per_fOhm_m2": {"lower grain": 0.928, "upper grain": 0.956}, "percent_of_channels_reflected": {"lower grain": 60.2, "upper grain": 61.4}, "percent_that_must_reflect_for_want_of_a_channel_at_the_same_wavevector_of_this_cell": {"lower grain": 8.0, "upper grain": 11.0}, "program's_estimate_of_the_k_sum's_error_in_the_conductance_percent": 0.9}, "LAK": {"specific_resistance_fOhm_m2": 1.99, "conductance_per_fOhm_m2": 0.301, "perfect_crystal's_ballistic_conductance_per_fOhm_m2": {"lower grain": 0.735, "upper grain": 0.768}, "percent_of_channels_reflected": {"lower grain": 59.0, "upper grain": 60.8}, "percent_that_must_reflect_for_want_of_a_channel_at_the_same_wavevector_of_this_cell": {"lower grain": 6.0, "upper grain": 11.0}, "program's_estimate_of_the_k_sum's_error_in_the_conductance_percent": 0.8}, "PBEsol+SOC": {"specific_resistance_fOhm_m2": 1.83, "conductance_per_fOhm_m2": 0.3252, "perfect_crystal's_ballistic_conductance_per_fOhm_m2": {"lower grain": 0.792, "upper grain": 0.813}, "percent_of_channels_reflected": {"lower grain": 58.9, "upper grain": 60.0}, "percent_that_must_reflect_for_want_of_a_channel_at_the_same_wavevector_of_this_cell": {"lower grain": 9.0, "upper grain": 11.0}, "program's_estimate_of_the_k_sum's_error_in_the_conductance_percent": 0.6}}, "range_across_methods_as_percent_of_their_mean": 19.1, "resistivity_that_one_such_boundary_across_a_line_every_10_nm_would_add_uOhm_cm": {"r²SCAN": 17.6, "PBEsol": 16.5, "LAK": 19.9, "PBEsol+SOC": 18.3}, "copper_calculated_likewise": {"boundary": "Σ5 (210)[001] symmetric tilt boundary", "specific_resistance_fOhm_m2": {"r²SCAN": 0.142, "PBEsol": 0.14, "LAK": 0.146}, "this_boundary's_over_that": {"r²SCAN": 12, "PBEsol": 12, "LAK": 14}}, "the_boundary": {"about": "In r²SCAN, for the clean boundary in the periodic bicrystal. A bond joins atoms within 3.83 Å. An atom is disturbed if its neighbours lie, as a root mean square, over a tenth of the shortest bond from their places in either grain.", "lattice_constants_A": [3.169, 3.169, 3.169], "energy_J_m2": 2.903, "excess_volume_A3_per_A2": 0.33, "repeat's_area_A2": 52.2, "the_boundary's_plane_is": "no mirror or glide plane", "disturbed_atoms_per_nm2": 32.6, "net_bonds_missing_per_nm2": 9.6, "shortest_distances_A": {"bicrystal": {"W–W": 2.5}, "bulk": {"W–W": 2.74}}}, "its_electrons": {"method": "r²SCAN", "percent_reflected_at_0.15_eV_below_the_Fermi_level_at_it_and_0.15_eV_above": [59, 60, 62], "least_and_most_Bader_charge_e": {"between_the_crystals": {"W": [-0.26, 0.21]}, "in_the_lower_crystal": {"W": 0.01}}}, "structure": {"repeat_in_the_plane_A": [[4.4816, 0.0, 0.0], [2.2408, 11.6436, 0.0]], "lower_crystal": {"fills_the_heights_below_A": 3.72, "vectors_A": [[2.2408, -3.8812, 0.0], [4.4816, 0.0, 0.0], [2.2408, -1.2937, 0.9148]], "atoms_A": [["W", 2.241, 0.0, 6.921]]}, "atoms_between_A": [["W", 4.482, 3.876, 4.178], ["W", 2.241, 0.007, 4.173], ["W", 2.241, 7.76, 4.168], ["W", 2.241, 2.589, 5.106], ["W", 2.241, 10.358, 5.088], ["W", 4.482, 6.462, 5.089], ["W", 4.482, 1.302, 6.009], ["W", 4.482, 9.062, 5.976], ["W", 2.241, 5.164, 5.996], ["W", 2.241, 7.754, 6.901], ["W", 2.241, 0.017, 6.931], ["W", 4.482, 3.874, 6.943], ["W", 2.241, 10.372, 7.817], ["W", 4.482, 6.455, 7.819], ["W", 2.241, 2.584, 7.864], ["W", 4.482, 9.05, 8.671], ["W", 2.241, 5.166, 8.774], ["W", 4.482, 1.299, 8.812], ["W", 2.241, 7.759, 9.591], ["W", 4.482, 3.871, 9.655], ["W", 2.241, 0.036, 9.676], ["W", 2.241, 10.361, 10.556], ["W", 4.482, 6.46, 10.641], ["W", 2.241, 2.526, 10.703], ["W", 4.482, 9.071, 11.243], ["W", 2.241, 5.181, 11.481], ["W", 4.482, 1.212, 11.708], ["W", 2.241, 7.734, 12.258], ["W", 4.482, 3.85, 12.275], ["W", 4.482, 11.372, 12.456], ["W", 4.482, 8.369, 13.642], ["W", 2.241, 3.512, 13.696], ["W", 2.241, 10.584, 13.773], ["W", 4.482, 5.775, 14.163], ["W", 2.241, 1.083, 14.605], ["W", 2.241, 7.955, 14.983], ["W", 4.482, 3.202, 15.149], ["W", 4.482, 10.176, 15.506], ["W", 2.241, 5.346, 15.733], ["W", 4.482, 0.629, 16.065], ["W", 4.482, 7.492, 16.431], ["W", 2.241, 2.764, 16.715], ["W", 2.241, 9.689, 17.011], ["W", 4.482, 4.924, 17.304], ["W", 2.241, 0.191, 17.623], ["W", 2.241, 7.08, 17.935], ["W", 4.482, 2.347, 18.217], ["W", 4.482, 9.244, 18.536], ["W", 2.241, 4.501, 18.813], ["W", 2.241, 11.413, 19.135], ["W", 4.482, 6.654, 19.45], ["W", 2.241, 1.917, 19.753], ["W", 2.241, 8.816, 20.046], ["W", 4.482, 4.071, 20.361], ["W", 4.482, 10.974, 20.668], ["W", 2.241, 6.227, 20.968], ["W", 4.482, 1.486, 21.268], ["W", 4.482, 8.384, 21.579], ["W", 2.241, 3.646, 21.881], ["W", 2.241, 10.544, 22.194], ["W", 4.482, 5.798, 22.496], ["W", 2.241, 1.057, 22.804], ["W", 2.241, 7.957, 23.102]], "upper_crystal": {"fills_the_heights_above_A": 23.257, "vectors_A": [[4.4816, 0.0, 0.0], [2.2408, 11.6436, 0.0], [-2.2408, -4.7437, 0.3049]], "atoms_A": [["W", 4.482, -2.823, 20.055]]}}, "run_times": ["r²SCAN relaxation between two leads, in our DFT code (110 atoms): 167 s on 32 vCPUs (Intel Xeon).", "r²SCAN transmission in our DFT code (160 atoms): 167 s on one H100.", "PBEsol transmission in our DFT code (160 atoms): 171 s on one H100.", "LAK transmission in our DFT code (160 atoms): 209 s on one H100.", "PBEsol+SOC transmission in our DFT code (160 atoms): 879 s on one H100."]}